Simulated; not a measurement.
{"formula": "Cd(BF4)2", "space_group": "C2/c", "property": "refractive index and optical absorption", "method": {"name": "r²SCAN by independent particles, moved to HSE06's gap, without excitons, local fields, phonons or spin–orbit coupling", "program": "dft", "known_error": "In our tests on 54 crystals with direct gaps over 1.2 eV, it missed the refractive index measured below the gap by 3% on average, while Abbe numbers were about a quarter too high, and absorption near the edge was often only half the measured."}, "notes": ["The onsets rest on HSE06's gap, which is too narrow in such halides, and leave out excitons, which lower a real edge and so take back part of that error. In our tests on five, that gap lay from 1.5 eV under the measured edge of absorption to 0.3 above it.", "The remaining notes are on the crystal's structure and ground state.", "The gap of a halide in r²SCAN is typically 25 to 35% too narrow, by our tests."], "caution": "The crystal's structure or ground state is in some doubt; see the notes after the results.", "values": {"refractive_index_at_long_wavelengths": 1.38, "electronic_permittivity": 1.89, "refractive_index_at_589_nm": 1.38, "refractive_index_at_589_nm_by_polarisation": {"along b": 1.38, "at 36° from c": 1.38, "at 23° from a": 1.39}, "birefringence_at_long_wavelengths": 0.011, "birefringence_at_589_nm": 0.011, "abbe_number": 120, "onset_of_direct_absorption_at_1_per_μm_eV": 8.7, "onset_above_band_gap_eV": 0.46, "onset_of_direct_absorption_at_10_per_μm_eV": 9.2, "direct_absorption_at_589_nm_per_μm": 0, "efficiency_of_an_ideal_solar_cell_0.5_μm_thick_by_direct_absorption_percent": 0.0}, "structure": {"cell": {"a": 8.963, "b": 6.655, "c": 9.565, "beta": 103.1}, "sites": [["Cd", "4e", 0, 0.1687, 0.25], ["B", "8f", 0.2084, 0.0127, 0.5887], ["F", "8f", 0.1107, 0.1234, 0.6542], ["F", "8f", 0.1381, 0.452, 0.3456], ["F", "8f", 0.1713, 0.1911, 0.1051], ["F", "8f", 0.1839, 0.0606, 0.4423]], "relaxed_in": "r²SCAN", "starting_structure": "a calculated one from the Alexandria database"}, "ground_state": {"method": "r²SCAN", "program": "dft", "energy_above_hull_meV_per_atom": 20, "magnetic_order": "none"}, "notes_on_the_results": {"notes": ["Every transition is moved up by 1.52 eV, which makes the least direct gap 8.24 eV, as in HSE06. That is also its band gap.", "The transition across r²SCAN's least direct gap, at Γ, is forbidden or nearly so: its Kane energy 2|p|²/m is under 0.01 eV. The first transition at that point whose mean Kane energy is 1 eV or more lies 0.72 eV higher.", "Direct absorption that is under 1 per μm, but can still matter in a thick piece, begins at the least direct gap of 8.24 eV.", "Some polarisation reaches 1 per μm at 8.62 eV, and at 8.78 eV all of them do, a spread of 0.16 eV. The first polarisation lies along b and the last along a, 90° apart.", "Up to 15 eV, the mean ε₂, smoothed by 0.1 eV, has peaks of 0.91 at 9.7 eV, 0.56 at 11.2 eV, 1.1 at 13.6 eV and 1.3 at 14.6 eV.", "The remaining notes are on the crystal's structure and ground state.", "The crystal's relaxation moved far from the starting structure.", "The crystal lies 20 meV per atom above another structure of this formula, one from the Materials Project in space group Pbca."]}, "run_times": {"this_property": ["HSE06 single point with band energies (22 atoms, 30 k-points, bands at 6 k-points): 14 s on 16 vCPUs (AMD EPYC).", "r²SCAN single point with independent-particle optics (22 atoms, 75 k-points, 153 bands, k·p interpolation between the k-points): 66 s on 4 vCPUs (Intel Xeon).", "r²SCAN single point with independent-particle optics (22 atoms, 75 k-points, 1 k-point for the optics, 47 empty bands): 30 s on 4 vCPUs (Intel Xeon).", "Together these used 10 vCPU-minutes."]}}